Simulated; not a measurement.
{"series": "Ions by the loss of Me from SiMeₙ, in the gas", "what_changes": "the number of Me ligands, n", "about": "These values are gathered from the members' own records, and the series may have further members that aren't given here. A pair of members is compared in the methods that have both. The methods disagree on it if two put it in opposite orders, each by more than any stated margin, and it's otherwise too close to tell if one is within that margin. Signs are counted likewise. A percentage is null where the mean size is within the margin. Agreement between methods doesn't show that they're right.", "quantities": [{"quantity": "the threshold at 0 K of dissociative attachment, with the electron on what is lost, in eV", "methods_and_checks": ["A threshold is the least energy that an electron has to bring for the parts at rest, with no barrier or resonance calculated, and a negative one means that the step gives out energy. Single points in PySCF, in a triple-zeta basis with diffuse functions (quadruple zeta for CCSD(T)), on ωB97X-D3(BJ) structures, with a shared spin–orbit shift and, unless the value is vertical, zero-point energy. A member may never have been made. Each ion has the lowest form that any start reached. Other isomers weren't searched for, and may lie lower. Thresholds of attachment aren't checked against measurements."], "members": [{"member": "e⁻ + SiMe → Si + CH3⁻", "ωB97M-V": 2.98, "PBE0-D3(BJ)": 3.04, "r²SCAN-D4": 2.95, "B2GP-PLYP-D3(BJ)": 2.94, "CCSD(T)": 2.88}, {"member": "e⁻ + SiMe2 → SiMe + CH3⁻", "ωB97M-V": 3.17, "PBE0-D3(BJ)": 3.13, "r²SCAN-D4": 3.04, "B2GP-PLYP-D3(BJ)": 3.11, "CCSD(T)": 3.08}, {"member": "e⁻ + SiMe3 → SiMe2 + CH3⁻", "ωB97M-V": 2.52, "PBE0-D3(BJ)": 2.91, "r²SCAN-D4": 2.93, "B2GP-PLYP-D3(BJ)": 2.73, "CCSD(T)": 2.59}, {"member": "e⁻ + SiMe4 → SiMe3 + CH3⁻", "ωB97M-V": 3.97, "PBE0-D3(BJ)": 3.86, "r²SCAN-D4": 3.75, "B2GP-PLYP-D3(BJ)": 3.9, "CCSD(T)": 3.88}], "agreement": {"margin": 0.05, "all methods": {"on_each_member's_sign": {"agree": 4, "disagree": 0}, "on_each_pair's_order": {"agree": 5, "disagree": 0, "too_close_to_tell": 1}}, "PBE0-D3(BJ) against ωB97M-V": {"on_each_member's_sign": {"agree": 4, "disagree": 0}, "on_each_pair's_order": {"agree": 6, "disagree": 0}, "mean_difference": 0.075, "mean_absolute_difference_as_percent_of_the_mean_size": 4.7, "mean_absolute_difference_in_changes_between_members_as_percent_of_their_mean_size": 35.2}, "r²SCAN-D4 against ωB97M-V": {"on_each_member's_sign": {"agree": 4, "disagree": 0}, "on_each_pair's_order": {"agree": 5, "disagree": 0, "too_close_to_tell": 1}, "mean_difference": 0.0075, "mean_absolute_difference_as_percent_of_the_mean_size": 6.2, "mean_absolute_difference_in_changes_between_members_as_percent_of_their_mean_size": 43.8}, "B2GP-PLYP-D3(BJ) against ωB97M-V": {"on_each_member's_sign": {"agree": 4, "disagree": 0}, "on_each_pair's_order": {"agree": 6, "disagree": 0}, "mean_difference": 0.01, "mean_absolute_difference_as_percent_of_the_mean_size": 3.0, "mean_absolute_difference_in_changes_between_members_as_percent_of_their_mean_size": 18.9}, "CCSD(T) against ωB97M-V": {"on_each_member's_sign": {"agree": 4, "disagree": 0}, "on_each_pair's_order": {"agree": 6, "disagree": 0}, "mean_difference": -0.0525, "mean_absolute_difference_as_percent_of_the_mean_size": 2.8, "mean_absolute_difference_in_changes_between_members_as_percent_of_their_mean_size": 11.2}}}, {"quantity": "the threshold at 0 K of dissociative ionisation, in eV", "methods_and_checks": ["A threshold is the least energy that an electron has to bring for the parts at rest, with no barrier or resonance calculated, and a negative one means that the step gives out energy. Single points in PySCF, in a triple-zeta basis with diffuse functions (quadruple zeta for CCSD(T)), on ωB97X-D3(BJ) structures, with a shared spin–orbit shift and, unless the value is vertical, zero-point energy. A member may never have been made. Each ion has the lowest form that any start reached. Other isomers weren't searched for, and may lie lower. The check that follows covers only the members that are marked as within it. On 16 measured thresholds of dissociative ionisation (of halomethanes, three hydrides and three carbonyls), ωB97M-V is off by a mean of 0.25 eV (2.1%), which passes the limit of 3% that was set beforehand, as do its trends."], "members": [{"member": "e⁻ + SiMe → Si⁺ + CH3 + 2 e⁻", "ωB97M-V": 10.92, "PBE0-D3(BJ)": 11.16, "r²SCAN-D4": 11.12, "B2GP-PLYP-D3(BJ)": 10.89, "CCSD(T)": 11.04}, {"member": "e⁻ + SiMe2 → SiMe⁺ + CH3 + 2 e⁻", "ωB97M-V": 10.01, "PBE0-D3(BJ)": 10.15, "r²SCAN-D4": 10.08, "B2GP-PLYP-D3(BJ)": 10.01, "CCSD(T)": 10.15}, {"member": "e⁻ + SiMe3 → SiMe2⁺ + CH3 + 2 e⁻", "ωB97M-V": 10.32, "PBE0-D3(BJ)": 10.4, "r²SCAN-D4": 10.28, "B2GP-PLYP-D3(BJ)": 10.32, "CCSD(T)": 10.49}, {"member": "e⁻ + SiMe4 → SiMe3⁺ + CH3 + 2 e⁻", "ωB97M-V": 10.07, "PBE0-D3(BJ)": 10.03, "r²SCAN-D4": 9.92, "B2GP-PLYP-D3(BJ)": 10.01, "CCSD(T)": 10.19}], "agreement": {"margin": 0.05, "all methods": {"on_each_member's_sign": {"agree": 4, "disagree": 0}, "on_each_pair's_order": {"agree": 5, "disagree": 1}}, "PBE0-D3(BJ) against ωB97M-V": {"on_each_member's_sign": {"agree": 4, "disagree": 0}, "on_each_pair's_order": {"agree": 5, "disagree": 1}, "mean_difference": 0.105, "mean_absolute_difference_as_percent_of_the_mean_size": 1.2, "mean_absolute_difference_in_changes_between_members_as_percent_of_their_mean_size": 30.2}, "r²SCAN-D4 against ωB97M-V": {"on_each_member's_sign": {"agree": 4, "disagree": 0}, "on_each_pair's_order": {"agree": 5, "disagree": 1}, "mean_difference": 0.02, "mean_absolute_difference_as_percent_of_the_mean_size": 1.1, "mean_absolute_difference_in_changes_between_members_as_percent_of_their_mean_size": 38.9}, "B2GP-PLYP-D3(BJ) against ωB97M-V": {"on_each_member's_sign": {"agree": 4, "disagree": 0}, "on_each_pair's_order": {"agree": 5, "disagree": 0, "too_close_to_tell": 1}, "mean_difference": -0.0225, "mean_absolute_difference_as_percent_of_the_mean_size": 0.2, "mean_absolute_difference_in_changes_between_members_as_percent_of_their_mean_size": 7.0}, "CCSD(T) against ωB97M-V": {"on_each_member's_sign": {"agree": 4, "disagree": 0}, "on_each_pair's_order": {"agree": 5, "disagree": 0, "too_close_to_tell": 1}, "mean_difference": 0.137, "mean_absolute_difference_as_percent_of_the_mean_size": 1.3, "mean_absolute_difference_in_changes_between_members_as_percent_of_their_mean_size": 5.7}}}, {"quantity": "the threshold at 0 K of dissociative attachment, with the electron on what remains, in eV", "methods_and_checks": ["A threshold is the least energy that an electron has to bring for the parts at rest, with no barrier or resonance calculated, and a negative one means that the step gives out energy. Single points in PySCF, in a triple-zeta basis with diffuse functions (quadruple zeta for CCSD(T)), on ωB97X-D3(BJ) structures, with a shared spin–orbit shift and, unless the value is vertical, zero-point energy. A member may never have been made. Each ion has the lowest form that any start reached. Other isomers weren't searched for, and may lie lower. Thresholds of attachment aren't checked against measurements."], "members": [{"member": "e⁻ + SiMe → Si⁻ + CH3", "ωB97M-V": 1.75, "PBE0-D3(BJ)": 1.52, "r²SCAN-D4": 1.3, "B2GP-PLYP-D3(BJ)": 1.64, "CCSD(T)": 1.52}, {"member": "e⁻ + SiMe2 → SiMe⁻ + CH3", "ωB97M-V": 2.52, "PBE0-D3(BJ)": 2.16, "r²SCAN-D4": 1.91, "B2GP-PLYP-D3(BJ)": 2.31, "CCSD(T)": 2.3}, {"member": "e⁻ + SiMe3 → SiMe2⁻ + CH3", "ωB97M-V": 2.25, "PBE0-D3(BJ)": 2.28, "r²SCAN-D4": 2.14, "B2GP-PLYP-D3(BJ)": 2.27, "CCSD(T)": 2.2}, {"member": "e⁻ + SiMe4 → SiMe3⁻ + CH3", "ωB97M-V": 3.1, "PBE0-D3(BJ)": 3.07, "r²SCAN-D4": 2.94, "B2GP-PLYP-D3(BJ)": 3.08, "CCSD(T)": 3.02}], "agreement": {"margin": 0.05, "all methods": {"on_each_member's_sign": {"agree": 4, "disagree": 0}, "on_each_pair's_order": {"agree": 5, "disagree": 1}}, "PBE0-D3(BJ) against ωB97M-V": {"on_each_member's_sign": {"agree": 4, "disagree": 0}, "on_each_pair's_order": {"agree": 5, "disagree": 1}, "mean_difference": -0.148, "mean_absolute_difference_as_percent_of_the_mean_size": 6.8, "mean_absolute_difference_in_changes_between_members_as_percent_of_their_mean_size": 31.7}, "r²SCAN-D4 against ωB97M-V": {"on_each_member's_sign": {"agree": 4, "disagree": 0}, "on_each_pair's_order": {"agree": 5, "disagree": 1}, "mean_difference": -0.333, "mean_absolute_difference_as_percent_of_the_mean_size": 13.8, "mean_absolute_difference_in_changes_between_members_as_percent_of_their_mean_size": 41.4}, "B2GP-PLYP-D3(BJ) against ωB97M-V": {"on_each_member's_sign": {"agree": 4, "disagree": 0}, "on_each_pair's_order": {"agree": 5, "disagree": 0, "too_close_to_tell": 1}, "mean_difference": -0.08, "mean_absolute_difference_as_percent_of_the_mean_size": 3.7, "mean_absolute_difference_in_changes_between_members_as_percent_of_their_mean_size": 18.1}, "CCSD(T) against ωB97M-V": {"on_each_member's_sign": {"agree": 4, "disagree": 0}, "on_each_pair's_order": {"agree": 6, "disagree": 0}, "mean_difference": -0.145, "mean_absolute_difference_as_percent_of_the_mean_size": 6.0, "mean_absolute_difference_in_changes_between_members_as_percent_of_their_mean_size": 15.7}}}]}